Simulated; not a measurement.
{"formula": "SrHfSi3O9", "space_group": "P-6c2", "property": "point defect", "of": {"defect": "O vacancy", "site": ["O", "6k", 0.419, 0.2912, 0.25]}, "method": {"name": "r²SCAN supercell at one k-point, searched from several starting structures in PBEsol, corrected for its size, and set against HSE06's band edges", "program": "VASP 6.6.1, with our DFT code for the band edges and the permittivity, and pydefect 0.10.1 for the correction", "known_error": "Seven anion vacancies' levels were 0.6 eV from measured ones on average; formation energies were 0.5 eV off for Schottky and Frenkel pairs, nearly all in halides, and a like calculation of neutral oxygen vacancies was 0.8 eV off."}, "notes": ["The remaining notes are on the crystal's structure and ground state.", "The gap in r²SCAN is typically 20 to 30% too narrow, by our tests."], "caution": "Some of these results are doubtful; see the notes after them.", "structure": {"cell": {"a": 6.622, "c": 10.036}, "sites": [["Sr", "2a", 0, 0, 0], ["Hf", "2c", "1/3", "2/3", 0], ["Si", "6k", 0.4333, 0.052, 0.25], ["O", "6k", 0.419, 0.2912, 0.25], ["O", "12l", 0.0877, 0.394, 0.1157]], "relaxed_in": "r²SCAN", "starting_structure": "a guess, made by putting other elements into another crystal's structure, and relaxing or resizing it with learned potentials"}, "values": {"host_band_gap_eV": 6.54, "stable_charges": [2, 0], "further_charges_may_be_stable": true, "transition_levels": [{"charges": "+2/0", "above_valence_band_eV": 2.59, "below_conduction_band_eV": 3.95}], "formation_energy_with_fermi_level_at_valence_band_top_eV": {"+2": -4.01, "+1": -0.96, "0": 1.18}, "formation_energy_with_fermi_level_in_mid_gap_eV": 1.18, "growth_for_these_energies": {"favours_the_defect": "most", "chemical_potentials_from_elements_at_0_K_eV": {"O": -4.53}, "in_equilibrium_with": ["elemental Si", "solid SiO₂ from the Materials Project"]}, "opposite_growth": {"chemical_potentials_from_elements_at_0_K_eV": {"O": -1.1}, "in_equilibrium_with": ["O₂ gas at 1000 K and 1 bar"], "adds_to_formation_energy_eV": 3.43}, "capture_of_a_carrier": {"charge_before": 2, "captures": "electron", "zero_phonon_line_eV": 3.5, "relaxation_energy_eV": 2.25, "mean_phonon_energy_meV": 43, "huang_rhys_factor": 52.4, "classical_barrier_to_nonradiative_capture_eV": 0.17, "emission_peak_if_radiative_eV": 1.25, "emission_width_at_300_K_eV": 0.89}}, "ground_state": {"method": "r²SCAN", "program": "our DFT code", "energy_above_hull_meV_per_atom": 2, "magnetic_order": "none"}, "notes_on_the_results": {"notes": ["Charges from +2 to 0 were calculated, in a supercell of 84 atoms whose images lie 10.0 Å apart. There, at one mean-value k-point, away from Γ, VASP relaxed nine defect structures with PBEsol, and then, with r²SCAN, the best at each charge that the defect held. A relaxation stops, often at its first step in the second functional, once it is predicted to gain under 4 meV more in the first or 8 meV in the second, and that gain is counted. One that runs out of steps may have up to 50 meV left. The size correction (after Kumagai and Oba) uses a static permittivity of 8.3. Of two sites it is on the one that is lowest at a charge of +2, by 0.51 eV in PBEsol. Its other charges were started only there, and on another site its levels may differ.", "Aligned by the mean electrostatic potential, HSE06's valence-band top lies 0.81 eV below r²SCAN's, and its conduction-band bottom 0.33 eV above r²SCAN's, whose gap is 5.40 eV with the supercell's settings. These values leave out spin–orbit coupling, which hardly changes the ground state's gap. Unless it is said below, a deep level stays put while those edges move, so its depth changes by that edge's shift.", "The level (+2/0) takes more than one electron at once (negative U), and there the charge +1 lies 0.46 eV higher.", "At a charge of +2, one Si atom nearby moves 1.0 Å away from the site, and then has 4 O at 1.59 to 1.75 Å. At a charge of 0, its 2 nearest Si (at first 1.63 Å away) move about 0.25 Å inwards.", "These energies put the crystal 2 meV per atom above its competing phases of other formulas, which is within the functional's error, so it is taken as level with them, which narrows the chemical potentials' range or fixes them.", "At a charge of +2 the defect can capture an electron from the conduction-band bottom, which frees 3.50 eV. The atoms then move, by 4.1 amu^½ Å in mass-weighted distance, and give 2.25 eV to phonons, so the emission peaks at 1.25 eV. Of that relaxation, 0.42 eV is the correction for the cell's size, mostly for the ions' polarisation beyond it. The motion and its forces are only those within the cell. By the forces that set off that motion, the phonons' mean energy is 43 meV, and so the Huang–Rhys factor is 52. That makes the band 0.73 eV wide at half its height in the cold, and 0.89 eV at 300 K. The two states' parabolas cross 0.17 eV up, which is the classical barrier to capture without light. Any error in HSE06's gap passes into these energies. This capture is at the level (+2/+1), 3.05 eV above the valence-band top and 3.50 eV below the conduction-band bottom. That isn't among the levels above, since the state at a charge of +1 misses being stable by 0.46 eV where it comes nearest. In that state, with one unpaired electron and 52% of the atoms' spin on one Si, one Si atom nearby moves 1.0 Å away from the site, and then has 4 O at 1.60 to 1.76 Å. Stiff modes rule the phonons' mean energy, so the Huang–Rhys factor is a lower bound. The electron is taken from its band's edge, though by this method it first traps itself in this crystal, by 0.17 eV, which would lower the zero-phonon line by as much. In our tests in GaN, this method's emission peaks were 0.15 to 0.9 eV too low.", "No run was made at a negative charge, since the search stops where PBEsol shows no level of the defect's own for more electrons, so such a state isn't ruled out.", "O₂ is taken as no richer than at 1000 K and 1 bar, and all else is at 0 K. With the Fermi level less than 2.01 eV above the valence-band top its energy is below zero, so it would form until it had pushed the Fermi level back.", "Only the nearest neighbours are listed, so longer bonds may be left out. HSE06 often makes so wide a gap too narrow, by a few tenths of an eV or, in the widest, by over 2 eV, so levels may lie further from one edge or both than is given, and one just inside the true gap may be missed. The edges' error also passes into the formation energies of charged states, and of those with a shallow or localised carrier."]}, "run_times": {"this_property": ["Our DFT code, r²SCAN single point (28 atoms, 48 k-points): 16 s on 4 vCPUs (Intel Xeon).", "Our DFT code, HSE06 single point with band energies (28 atoms, 18 k-points, bands at 1 k-point): 89 s on 16 vCPUs (Intel Xeon).", "Our DFT code, r²SCAN single point with band energies (28 atoms, 75 k-points, bands at 4 k-points): 23 s on 4 vCPUs (Intel Xeon).", "Our DFT code, r²SCAN DFPT Γ-point phonons, permittivity and Born charges with their ground state (28 atoms, 48 k-points, further k-points of its own for the field's response): 80 s on 16 vCPUs (AMD EPYC).", "pydefect, finite-size charge corrections, 9 runs: 2 to 3 s each on 4 vCPUs (Intel Xeon), summing to 19 s.", "Its runs, timed or not, include those on the perfect crystal, and any on an element, but not those behind its hull of competing phases."]}}